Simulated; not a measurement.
{"molecule": "Si(OMe)3(OiPr)", "what": "The cross section and rate for the ionisation of isopropoxytrimethoxysilane by electrons, with its polarisability, in the gas", "formula": "C6H16O4Si", "ligands": {"OMe": "methoxo", "OiPr": "isopropoxo"}, "about": "Each species is calculated as one molecule in vacuum, in its lowest form found. Molecules are chosen to fill series, and some have never been made.", "series": ["The ions of Si(OiPr)X3, in the gas", "The ions of Si(OMe)3X, in the gas"], "method": {"structure": "The lowest form found of the neutral, a singlet, from starts that the learned potential OrbMol-v2 proposed. It was relaxed in ωB97X-D3(BJ), in PySCF.", "cross_section": "The binary-encounter-Bethe (BEB) model of Kim and Rudd (Phys. Rev. A 50, 3954), a formula with no fitted constant, on the binding and kinetic energies of Hartree–Fock orbitals from PySCF 2.15.1. Those are in def2-TZVP. The level with the largest share (95%) of the orbital that ωB97X-D3(BJ)'s ion lacks is moved to ωB97M-V's vertical ionisation energy, as is any that lies above that, and the others keep Hartree–Fock's energies, which are often too deep. The rates depend strongly on those levels, so they're rougher than the peak. It's the total over all the ions that a collision gives, but leaves out excitation followed by autoionisation. Orbitals of like energies are listed together. Atoms beyond Ne have that basis uncontracted, and SBKJC core potentials, after Huo and Kim (Chem. Phys. Lett. 319, 576). Ionisation from those cores is left out.", "on_G₀W₀'s_levels": "The same sum, on ωB97X-D3(BJ)'s orbitals in that basis, with their binding energies from PySCF's G₀W₀ (density-fitted, by analytic continuation), and with no level moved. Each estimates a band of the photoelectron spectrum, without spin–orbit coupling, though beyond about 20 eV a real band often breaks up into satellites. Levels that DFT puts deeper than 40 eV only keep DFT's energies, and are marked so. A level's make-up is Löwdin's, in the free atoms' orbitals.", "dipole_and_polarisability": "ωB97M-V without its VV10 term, in PySCF, with all electrons in x2c-TZVPPall and diffuse functions. The polarisability is the electronic part alone, from the dipole in small static fields."}, "checks_against_measurements": ["On 13 measured peak cross sections of main-group molecules (etchants, CO2 and halides of Si, Ga, Ge and Sn), BEB on Hartree–Fock's levels is off by a mean of 1.54 Å² (20.6%), and it misses the limits that were set beforehand (20% in values, 50% in their differences, and 85% of those with the right sign). Its mean signed error is -9.8%, and its largest is 3.71 Å². Its differences between related molecules are 38% off, and 10 of the 11 that are clearly not zero have the right sign. On those 13, BEB on G₀W₀'s levels is off by 22.7%, and misses the limits too. On 7 more (alcohols, oxides of nitrogen and C2H2), which are too few to judge, the two are off by 12.5% and 20.6%, or 16.1% and 19.5% with a rough value for SiMe4.", "The rates, and the cross sections away from the peak, aren't checked.", "On 240 measured photoelectron bands up to 20 eV, of 50 small closed-shell molecules with no metal (matched in order), G₀W₀ is off by a mean of 0.24 eV (1.6%) and at most 1.0 eV, which passes the limit of 3% that was set beforehand. On 58 measured first bands of closed shells, many with heavy atoms, G₀W₀ is off by a mean of 0.15 eV (1.3%) and at most 0.5 eV, which passes the limit of 3% that was set beforehand. Radicals' aren't checked.", "On 16 measured polarisabilities (of hydrides, halides, three metallocenes and OsO4), ωB97M-V is off by a mean of 0.31 Å³ (3.6%), which passes the limit of 6% that was set beforehand, as do its trends. It had no case like this one, so this counts as unchecked."], "vertical_ionisation_energy_eV": {"ωB97M-V": 10.19, "PBE0-D3(BJ)": 9.67, "r²SCAN-D4": 9.19, "B2GP-PLYP-D3(BJ)": 10.34}, "Hartree–Fock_orbitals_[binding_eV,kinetic_eV,electrons]": [[11.9, 53.3, 2, "moved to the ionisation energy"], [12.2, 51.0, 4], [12.6, 48.4, 4], [12.9, 49.6, 2], [13.1, 43.9, 2], [13.4, 45.3, 2], [13.9, 35.6, 2], [14.4, 41.1, 2], [14.5, 34.5, 2], [14.6, 30.2, 2], [16.1, 39.0, 4], [16.5, 42.1, 4], [16.6, 36.7, 4], [17.1, 36.4, 4], [18.1, 41.7, 4], [18.5, 39.2, 2], [19.7, 40.7, 2], [21.8, 40.2, 2], [25.1, 40.9, 6], [25.4, 36.5, 2], [28.3, 39.6, 2], [36.4, 70.4, 6], [37.5, 63.9, 2], [306.3, 436.0, 12], [559.0, 794.3, 8]], "BEB_cross_section_Å²": {"12 eV": 0.167, "15 eV": 1.53, "20 eV": 5.96, "30 eV": 13.8, "50 eV": 21.3, "70 eV": 23.5, "100 eV": 23.6, "200 eV": 19.5, "500 eV": 11.8, "1000 eV": 7.23}, "its_peak": {"eV": 85, "Å²": 23.8}, "BEB_rate_coefficient_for_Maxwellian_electrons_m³_per_s": {"kT = 2 eV": {"value": 2.3e-16, "with_the_methods'_highest_and_lowest_ionisation_energies": [2.2e-16, 3e-16]}, "kT = 3 eV": {"value": 2.5e-15, "with_the_methods'_highest_and_lowest_ionisation_energies": [2.5e-15, 2.9e-15]}, "kT = 5 eV": {"value": 2.1e-14, "with_the_methods'_highest_and_lowest_ionisation_energies": [2.1e-14, 2.2e-14]}, "kT = 10 eV": {"value": 1.3e-13, "with_the_methods'_highest_and_lowest_ionisation_energies": [1.3e-13, 1.4e-13]}}, "on_G₀W₀'s_levels": {"G₀W₀_levels_[binding_eV,kinetic_eV,electrons,make-up]": [[10.6, 59.3, 2, "71% O 2p"], [10.9, 55.9, 4, "70% O 2p"], [11.3, 52.1, 2, "60% O 2p"], [11.6, 52.4, 4, "58% O 2p"], [12.0, 46.5, 2, "41% O 2p, 31% C 2p"], [12.3, 49.6, 2, "53% O 2p, 21% H 1s"], [12.9, 35.2, 2, "50% C 2p, 33% H 1s"], [13.2, 41.8, 2, "38% C 2p, 35% O 2p"], [13.7, 35.1, 2, "49% C 2p, 32% H 1s"], [13.9, 28.5, 2, "58% C 2p, 36% H 1s"], [15.0, 36.7, 4, "50% C 2p, 23% O 2p"], [15.2, 41.0, 2, "44% C 2p, 34% O 2p"], [15.4, 34.7, 4, "50% C 2p, 23% O 2p"], [15.5, 42.3, 2, "40% O 2p, 38% C 2p"], [15.7, 34.0, 4, "48% C 2p, 26% O 2p"], [16.6, 41.5, 4, "46% O 2p, 30% C 2p"], [17.0, 39.0, 2, "39% O 2p, 37% C 2p"], [18.0, 40.1, 2, "34% O 2p, 31% C 2p"], [19.7, 41.8, 2, "25% C 2s, 24% H 1s"], [22.5, 36.8, 2, "47% C 2s, 32% H 1s"], [22.5, 42.8, 6, "38% C 2s, 30% H 1s"], [24.7, 41.1, 2, "53% C 2s, 21% H 1s"], [30.9, 70.6, 6, "66% O 2s"], [31.9, 63.1, 2, "62% O 2s"], [280.3, 435.6, 12, "99% C 1s", "DFT's"], [522.6, 793.8, 8, "100% O 1s", "DFT's"]], "BEB_cross_section_Å²": {"12 eV": 0.383, "15 eV": 2.5, "20 eV": 8.13, "30 eV": 17.0, "50 eV": 24.9, "70 eV": 27.0, "100 eV": 26.8, "200 eV": 21.9, "500 eV": 13.1, "1000 eV": 8.01}, "its_peak": {"eV": 81, "Å²": 27.2}, "BEB_rate_coefficient_for_Maxwellian_electrons_m³_per_s": {"kT = 2 eV": 3.7e-16, "kT = 3 eV": 3.7e-15, "kT = 5 eV": 2.8e-14, "kT = 10 eV": 1.7e-13}, "agreement": "Its first level, at 10.60 eV, is 4% above ωB97M-V's vertical ionisation energy. Its peak is 14% above that on Hartree–Fock's levels, and its rate at kT = 3 eV is 47% above theirs."}, "in_ωB97M-V": {"dipole_moment_D": 0.29, "mean_polarisability_Å³": 16.8}, "atoms_in_ωB97X-D3(BJ)_Å": "Si 0.000 0.000 0.000; C 2.285 0.750 1.160; O 1.165 1.084 0.355; H 1.969 0.456 2.174; H 2.862 -0.080 0.717; H 2.936 1.634 1.230; C -1.418 -1.733 1.455; O -0.470 -0.678 1.407; H -2.402 -1.398 1.086; H -1.086 -2.592 0.850; H -1.525 -2.053 2.503; C 0.855 -1.000 -2.322; O 0.509 -1.214 -0.963; H 1.701 -0.296 -2.413; H 0.000 -0.598 -2.890; H 1.154 -1.965 -2.759; C -2.782 1.852 0.670; C -1.718 2.056 -0.402; C -2.264 2.734 -1.650; O -1.177 0.788 -0.798; H -2.353 1.359 1.556; H -3.597 1.223 0.279; H -3.207 2.819 0.984; H -0.898 2.669 0.012; H -3.069 2.125 -2.092; H -2.670 3.728 -1.407; H -1.469 2.855 -2.401", "run_times": ["ωB97X-D3(BJ) relaxations of a neutral species, with its vibrations, and its single points in four functionals and with spin–orbit coupling, and its ions at that structure, its Hartree–Fock orbitals and its dipole in small fields, in PySCF (27 atoms): 1,435 s on 16 vCPUs (AMD EPYC).", "ωB97X-D3(BJ) single points of a neutral and its cation, with the neutral's Hartree–Fock orbitals and G0W0 levels, in PySCF (27 atoms): 268 s on 16 vCPUs (AMD EPYC)."]}